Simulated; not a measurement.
{"formula": "La2Cu7Ga3", "space_group": "P2/m", "property": "optical response and colour of a metal", "method": {"name": "r²SCAN", "program": "dft", "known_error": "In our tests on 21 metals, its reflectance near 633 nm missed the measured one by 4 percentage points in the median, but by 19 to 28 in copper, TiN and AuAl₂, and in an earlier test by 38 in VN."}, "notes": ["The spectrum is that of independent particles, without local fields or spin–orbit coupling. The free electrons' damping isn't calculated, but taken as 0.1 eV. The transitions between bands are smeared by 0.1 eV, and their lifetimes, which would smooth peaks and dips, are left out.", "A reflectance is a flat surface's at normal incidence, and the colour is that of its mirror reflection in daylight. They and ε are means over polarisations. The film is free-standing and has that mean ε, and the sunlight is AM1.5G. The sphere is far smaller than the wavelength, and a value for a range is a mean over photon energy.", "r²SCAN puts the filled d bands of Cu too high, so any transitions from them begin too low, in a true metal by some tenths of an eV. r²SCAN misplaces the f levels of La, so the transitions from or to them are unreliable.", "The lowest plasmon is taken as the first energy at which ε₁ rises through zero with an ε₂ under 2, or under 5 if that zero is sharp. The strongest peak of energy loss can lie far higher. Over 8 eV ε₁ often grazes zero, so the plasmon can be many eV wide, and another zero could have counted. Its energy hasn't been tested against measurement."], "structure": {"cell": {"a": 5.215, "b": 4.17, "c": 9.029, "beta": 90.72}, "sites": [["La", "2m", 0.2532, 0, 0.2495], ["Cu", "1b", 0, 0.5, 0], ["Cu", "1e", 0.5, 0.5, 0], ["Cu", "1f", 0, 0.5, 0.5], ["Cu", "2m", 0.2404, 0, 0.5825], ["Cu", "2m", 0.2507, 0, 0.9199], ["Ga", "1h", 0.5, 0.5, 0.5], ["Ga", "2n", 0.2371, 0.5, 0.7568]], "relaxed_in": "r²SCAN", "starting_structure": "a calculated one, made by putting other elements into a structure from the Materials Project or the Crystallography Open Database and relaxing it with the learned potential PET-OMat"}, "values": {"unscreened_plasma_energy_of_free_electrons_eV": 4.6, "least_unscreened_plasma_energy_over_polarisations_eV": 4.16, "polarisation_of_plasmon_and_onset": "in the direction in which the crystal conducts best", "lowest_plasmon_eV": 13.53, "interband_onset_eV": null, "reflectance_percent": {"450 nm": 51, "550 nm": 54, "633 nm": 59, "650 nm": 61}, "permittivity_at_633_nm": {"ε1": -6.6, "ε2": 13}, "interband_ε2": {"0.5 eV": 87, "0.75 eV": 56, "1 eV": 35, "1.25 eV": 28, "1.5 eV": 20, "2 eV": 13, "3 eV": 9.7, "5 eV": 9.0}, "plasmonic_quality_−ε1/ε2_at_633_nm": 0.5, "colour_CIELAB": {"L*": 79, "a*": 2, "b*": 4, "C*": 4}, "sunlight_absorbed_by_an_opaque_piece_percent": 36, "daylight_through_a_10_nm_film_percent": 32, "width_of_hyperbolic_range_eV": 0.0, "absorption_of_a_small_sphere_in_water_um2_per_um3": {"400 to 700 nm": 22, "700 to 1350 nm": 4.8}, "mean_interband_ε2_from_800_to_2500_nm": 42}, "ground_state": {"method": "r²SCAN", "program": "dft", "energy_above_hull_meV_per_atom": 15, "magnetic_order": "none"}, "notes_on_the_results": {"notes": ["The free electrons' plasma energy is 4.60 eV (4.8 at 15° from c, 4.8 along b and 4.2 at 15° from a). The plasmon is given for light polarised in the direction in which the crystal conducts best. With the transitions between bands, the lowest plasmon lies at 13.53 eV, where that polarisation's ε₁ rises through zero and ε₂, with the free electrons' part, is 0.66.", "For light polarised in the direction in which the crystal conducts best, the ε₂ of the transitions between bands is already over 1 at 0.3 eV, the lowest energy that is looked at, so no onset is given. A clear window, in which it stays under 1 just above the plasmon, is looked for only where the plasmon lies under 5 eV.", "At 633 nm, by axis, ε is −10 + 14i at 39° from c, −5.9 + 13i at 39° from a and −3.7 + 12i along b. Depending on the polarisation, the reflectance runs from 53 to 66%, a contrast of 13 points.", "The absorption of a small sphere of it in water has no strong, clear peak between 0.5 and 5 eV, but rises to 59 μm² per μm³ by 5 eV. The sphere's plasmon needs ε₁ near −3.5 and a small ε₂.", "From 3.39 eV to 4.72 eV, ε₁ is negative for one polarisation and positive for another, and that is the widest of several such stretches. But to count as hyperbolic it has to be larger in size than ε₂ in both, and no such range is 0.05 eV wide. Within that stretch it comes nearest at 4.49 eV, where ε is −1.8 + 9.7i at 44° from a and 1.9 + 10i along b."]}, "run_times": {"this_property": ["r²SCAN single point with independent-particle optics (12 atoms, 320 k-points, 160-point k-mesh for the optics, 183 bands, k·p interpolation between the k-points): 63 s on 16 vCPUs (AMD EPYC)."]}}